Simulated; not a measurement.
{"formula": "Y4PtBi", "space_group": "P2_1/m", "property": "orbital make-up of the electronic states", "method": {"name": "r²SCAN, with Löwdin's projections of the states", "program": "our DFT code", "known_error": "In our tests on 61 crystals, our DFT code and VASP agreed within 0.05 eV on a centre and 1 point on a share nine times in ten, but another choice of orbitals often changes a share by 10 to 60% of itself, and typically moves a centre by 0.1 eV, or by 0.3 for an early metal's d and 0.7 for a metal's p."}, "notes": ["Our DFT code projects the states on free atoms' orbitals, made orthogonal by Löwdin's method, and our own script averages over energy, so counts and shares are approximate.", "A shell's centre is the mean energy of the middle 80% of its filled states, over all its element's atoms, and its marks are the means around their 10% and 90% points. Its count includes its share of the bonds, so a formally empty shell has one too.", "Energies are from the Fermi level, and states are counted down to −12 eV, or −17 for Y 4d, Bi 6s and Bi 6p. A shell may have gaps between its marks, so its centre is a mean and needn't be a level. Weight in a distant band can pull a mark far out, and the centre too.", "Densities of states are of both spins, and are converged to about 5%, except beside narrow peaks and in dips. Those at the Fermi level are averaged over about 0.1 eV, so beside a steep edge they take in its tail.", "The rest of the states lies in shells that aren't named, such as most elements' outer s, or in no orbital, as between the atoms. Most metals' empty p shells aren't projected on, so their neighbours' counts and shares take in part of that weight.", "The d shell of Y is wide enough to take in part of the neighbours' states, so its weight in the filled states and at the Fermi level can be too high.", "These states are calculated without spin–orbit coupling, which would split Bi 6p and Pt 5d."], "values": {"filled_shells": {"Y 4d": {"electrons_per_atom": 2.0, "centre_eV": -1.76, "lower_mark_eV": -4.3, "upper_mark_eV": -0.2}, "Pt 5d": {"electrons_per_atom": 8.9, "centre_eV": -3.77, "lower_mark_eV": -4.1, "upper_mark_eV": -3.3}, "Bi 6s": {"electrons_per_atom": 1.6, "centre_eV": -11.29, "lower_mark_eV": -11.6, "upper_mark_eV": -9.9}, "Bi 6p": {"electrons_per_atom": 3.9, "centre_eV": -2.85, "lower_mark_eV": -4.2, "upper_mark_eV": -1.4}}, "states_at_the_fermi_level_per_eV_per_atom": 0.44, "mean_states_per_eV_per_atom_in_ranges_from_the_fermi_level": {"−1.5 to 0 eV": 0.68, "−0.3 to 0 eV": 0.85, "0 to 0.3 eV": 0.65, "0 to 1.5 eV": 0.9}, "shares_at_the_fermi_level_percent": {"Y 4d": 77, "Bi 6p": 3, "Pt 5d": 3, "the rest": 16}, "states_at_the_fermi_level_per_eV_per_atom_of_its_element": {"Y 4d": 0.51, "Pt 5d": 0.074, "Bi 6s": 0.011, "Bi 6p": 0.081}}, "structure": {"cell": {"a": 6.235, "b": 6.641, "c": 8.761, "beta": 109.88}, "sites": [["Y", "2e", 0.0627, 0.25, 0.3988], ["Y", "2e", 0.1011, 0.25, 0.8884], ["Y", "4f", 0.4953, 0.0006, 0.2963], ["Pt", "2e", 0.7679, 0.25, 0.5714], ["Bi", "2e", 0.6992, 0.25, 0.0443]], "relaxed_in": "r²SCAN", "starting_structure": "a calculated one from the Alexandria database"}, "ground_state": {"method": "r²SCAN", "program": "our DFT code", "energy_above_hull_meV_per_atom": 64, "magnetic_order": "antiferromagnetic"}, "notes_on_the_results": {"notes": ["Within 1.5 eV of the Fermi level the density of states, per eV and atom and averaged over about 0.1 eV, is highest (1.29) at the upper end of that range. Within 1.5 eV of the Fermi level it is lowest (0.44) at the Fermi level.", "The remaining notes are on the crystal's structure and ground state.", "Each spin is spread over several atoms or lies between them. The spin density's absolute value adds up to 0.83 μB per formula unit, and the moments within atomic spheres, without their signs, to 0.19. The state that counts as parallel spins has a net moment of 0.30 μB per formula unit, though part of that state's own spin density is opposed, so that its absolute value adds up to 0.46. DFT often gives a metal weak moments that the real one lacks, so this one's may not be real.", "Spin–orbit coupling takes the ground state's density of states at the Fermi level from 0.44 to 0.54 per eV per atom. The coupling's change in the states at the Fermi level is only rough, above all near a band's edge, since its tetrahedra aren't corrected for the bands' curvature."]}, "run_times": {"this_property": ["Our DFT code, r²SCAN single point with density of states (24 atoms, 90 k-points, 480-point k-mesh for the density of states, spin-polarised): 5.5 min on 16 vCPUs (Intel Xeon)."]}}